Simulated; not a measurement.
{"step": "Ru(dmbd)(CO)3* → Ru(CH3C(CH2)C(CH2)CH2)(CO)3* + H*", "covered_by": "dmbd*, 2 in the cell, or 1.2 a nm²", "abbreviations": {"dmbd": "2,3-dimethylbutadiene, C6H10"}, "face": "Ru(10-15)", "about": "Part of a network of reactions for the thermal atomic layer deposition of Ru on itself. The slab was cut from the crystal at rev-vdW-DF2's lattice (a = 2.711, c = 4.276 Å), and is 7.2 Å thick, with its lowest 50% of atoms held. It has narrow (0001) terraces, between steps of both close-packed sorts. In rev-vdW-DF2's tests of this slab with Cl, CO and an adatom, a finer k-mesh than the energies' moved an energy of adsorption by up to 0.01 eV (0.6%), a wider cell (where the site was the same) by 0.01 eV (0.6%), and more held layers by 0.13 eV (7.0%), where the percentages are of those energies' mean size.", "method": "Plane-wave PAW DFT in our DFT code. rev-vdW-DF2 made the structures and vibrations, from starts that learned potentials proposed, and r²SCAN+rVV10, optB88-vdW and RPBE are single points on those structures. optB88-vdW is close kin to rev-vdW-DF2, so their agreement shows little. RPBE has no dispersion, so it binds large fragments too weakly, to the slab and to each other. A star marks what is adsorbed. Energies are electronic, with no zero-point energy unless they say so. PET-MAD ran with D3 dispersion. The slab is Ru100, with its lowest 50 atoms held, in a cell of 1.69 nm² by 25 Å, with a dipole correction. Its k-mesh is 2×2 shifted for structures and 2×2 shifted for energies, which are extrapolated from a Gaussian smearing of 0.2 eV. Each energy had a search for lower electronic states. rev-vdW-DF2's also tested for a magnet, and the other methods have spin only where it found one. In a bond or a structure the slab's atoms are marked (s) and the layer's (l), and z is from the slab's highest atom under the layer alone. Atoms count as bonded within 1.22 times the sum of their covalent radii plus 0.1 Å, and hollows of different stacking aren't told apart. Wavenumbers are with the slab held still, so by the reduced mass the stretch of a bond to one of its atoms is too low, by up to about half where that atom is much the lighter. The layer is held still too, so the stretch of a heavy atom's bond to one of its light atoms can be several times too low. The layer's copies are spectators, and whatever the equation names is added to them. Every structure has that same count, which stay whole on the slab but are arranged anew, and its energy is taken against the layer alone, as its own search arranged it, which needn't be the lowest way. What is added can squeeze the spectators into the rest of a small cell, which can cost more than on a wide face at this coverage. Only a metal atom that is added, bare or in a complex, may bond to spectators, and not if one of its ligands is their like. Any other bond to one counts as another species, and so as another step. Whether such a layer would form, or last at a process's temperature, isn't tested here. Each reactant and product is at its lowest found, in a cell of its own with the whole layer. But Ru(dmbd)(CO)3* was sought by landing the free molecule, so a lower form may lie behind a barrier. A path may pass through such a form, and the values still count from the given one.", "the_layer_alone_in_rev-vdW-DF2": {"copies_by_their_bonds": {"C to 1 Ru (×3); C to 2 Ru": 1, "C to 1 Ru (×2); C to 2 Ru (×2)": 1}}, "search": "The learned potential PET-MAD began 18 scans and 40 guesses with the bonds half made, tried tops in 64 further arrangements of the spectators, and refined the lowest. A further search put DFT's top on the clean face among the spectators. DFT tried only the lowest few paths, and a lower one may exist. Moves between sites, of the spectators too, are taken to be faster than the step.", "known_errors": ["Against 15 barriers of small molecules on Ru, Rh, Ir and NiAl, derived from measurements (three are those of functionals that match molecular beams, one of them RPBE), the mean absolute error was 0.41 eV (46% of the mean size) in rev-vdW-DF2, 0.50 (55%) in r²SCAN+rVV10, 0.35 (39%) in optB88-vdW and 0.16 (18%) in RPBE. On average rev-vdW-DF2 put the 7 from the gas 0.56 eV (77%) too low, the 5 splittings on the surface 0.29 eV (31%) too low and the 3 recombinations 0.28 eV (22%) too high. In rev-vdW-DF2, 29 differences between them of over 0.2 eV (0.87 on average) were 58% off, and 86% had the right sign. So rev-vdW-DF2 missed our pass mark (0.2 eV and 25%, with differences under 50% off and 85% right in sign). RPBE met it. Trends between faces are barely tested. No measured case had a halogen, a precursor or a large ligand, or was on Mo or a silicide.", "In all 26 whole reactions that were checked against tabulated enthalpies (of metal halides, carbonyls and RuO₄), all four methods put the way from the gaseous precursor to the film too far uphill, by a mean 1.6 to 1.9 eV a molecule (47% to 57% of the mean size). Their spread doesn't show this error, and how it's shared among the steps is unknown.", "That check is of clean faces. Among spectators only two values were checked, water's binding among O on Ru and CO's barrier to burning among O on Rh (with 0.44 of a layer, against the measured 0.5), and the mean absolute error was 0.18 eV (20% of the mean size) in rev-vdW-DF2, 0.33 (37%) in r²SCAN+rVV10, 0.18 (21%) in optB88-vdW and 0.27 (30%) in RPBE. These are too few for a pass.", "A lower arrangement may exist. A fragment that is no step's reactant has seldom had such a start.", "Of 161 random states and tops on covered faces, a search twice as long from another seed found one lower by over 0.1 eV for 29 (18%), by 1.12 eV at most, and only a higher one for 25. It found one for 1 of the 2 that had none.", "In 14 random cases with no spin in the narrower cells, VASP's r²SCAN+rVV10 gave the saddles' heights over their two ends within 0.008 eV of this program's on average (1.0% of their mean size), and 0.04 eV at worst."], "outcome": "The top is a saddle that was converged on DFT's forces, with a negative curvature along its mode. DFT relaxations from its two sides gave the structures before and after it. Those could stop at 0.05 eV/Å, so either may be a shelf and no true minimum.", "top_above_the_reactants_eV": {"covered": {"rev-vdW-DF2": 0.76, "r²SCAN+rVV10": 0.64, "optB88-vdW": 1.05}, "clean": {"rev-vdW-DF2": 0.42, "r²SCAN+rVV10": 0.39, "optB88-vdW": 0.55, "RPBE": 0.64}}, "top_above_the_free_molecule_eV": {"covered": {"rev-vdW-DF2": -3.47, "r²SCAN+rVV10": -4.12, "optB88-vdW": -3.12, "RPBE": 0.24, "range": "4.36 eV, 159% of their mean size (1.00 eV without RPBE)", "signs": "differ, but only by RPBE's"}, "clean": {"rev-vdW-DF2": -4.43, "r²SCAN+rVV10": -5.2, "optB88-vdW": -4.12, "RPBE": -1.25}}, "rise_of_the_top_from_the_clean_face_eV": {"rev-vdW-DF2": 0.96, "r²SCAN+rVV10": 1.08, "optB88-vdW": 1.0, "RPBE": 1.48, "range": "0.52 eV, 46% of their mean size (0.12 eV without RPBE)", "signs": "agree"}, "entrance": "PET-MAD pressed the molecule through the layer onto the slab and lifted it off in several ways, and DFT relaxed only the highest point of the lowest one or two, with the height of its centre held and springs that keep its bonds from stretching far, which can raise it. A point whose layer then moved by over 0.8 Å is passed over, so the easiest way in may be lower. It lay 6.0 Å from the slab, and at -0.11 eV against the free molecule in rev-vdW-DF2. So no clear barrier over the gas was seen, but the potential may hide one further in. The layer moved by up to 0.4 Å in that relaxation, so a point further in may lie higher.", "rates": {"about": "By transition-state theory, at kT/h over the highest in free energy of the top and the two sides, with no tunnelling, diffusion or count of equivalent paths. Where two fragments meet, a constant is per site, and is to be multiplied by both coverages. The adsorbate's atoms vibrate harmonically on a rigid slab, with imaginary modes and those under 50 cm⁻¹ raised to that, which understates the entropy of what is loosely bound. They leave out the layer's own vibrations and the entropy of its arrangements. The products apart have no energy here, so no rise to them is counted.", "°C": [200, 300, 400], "forward": {"rev-vdW-DF2_zero_point_change_to_the_top_eV": -0.09, "rev-vdW-DF2_prefactor_over_the_top_at_300_°C_per_s": "1.3e+11", "log10_rate_constant_per_s": {"rev-vdW-DF2": [4.1, 5.3, 6.1], "r²SCAN+rVV10": [5.4, 6.3, 7.0], "optB88-vdW": [1.0, 2.7, 3.9], "RPBE": [0.0, 1.9, 3.3], "range": [5.4, 4.4, 3.7], "range_without_RPBE": [4.4, 3.6, 3.1]}}, "from_the_gas": {"about": "Of an ideal gas that is trapped at every collision, and then either leaves or takes this step, on 15 sites a nm². It assumes a free way to where the path begins, which may be a ready hole in the layer, so the real chance may be orders of magnitude lower.", "collisions_per_site_and_s_at_10_Pa": [4900.0, 4500.0, 4100.0], "log10_chance_per_collision_if_the_way_in_is_free": {"rev-vdW-DF2": [0.0, 0.0, 0.0], "r²SCAN+rVV10": [0.0, 0.0, 0.0], "optB88-vdW": [0.0, 0.0, 0.0], "RPBE": [-8.8, -8.7, -8.6], "range": [8.8, 8.7, 8.6], "range_without_RPBE": [0.0, 0.0, 0.0]}}}, "in_rev-vdW-DF2": {"apart": {"Ru(dmbd)(CO)3*": "Ru to 5 Ru; C to 2 Ru (×2); C to 1 Ru (×2); C to 3 Ru; O to 1 Ru", "H*": "H to 2 Ru"}, "along_the_path": {"before": {"eV_against_the_top_on_the_structures_mesh": -0.57, "parting_C6–H8_Å": 1.11, "bonded": "Ru to 5 Ru; C to 2 Ru (×3); H to 1 Ru; O to 1 Ru (×2); C to 3 Ru"}, "top": {"eV_against_the_top_on_the_structures_mesh": 0.0, "parting_C6–H8_Å": 1.51, "bonded": "Ru to 5 Ru; C to 2 Ru (×2); H to 1 Ru (×2); C to 1 Ru; C to 3 Ru (×2); O to 1 Ru (×2)"}, "after": {"eV_against_the_top_on_the_structures_mesh": -0.62, "parting_C6–H8_Å": 2.46, "bonded": "Ru to 5 Ru; C to 2 Ru (×4); H to 1 Ru; C to 1 Ru; H to 3 Ru; O to 1 Ru (×2)"}}, "at_the_top": {"bonds_to_the_slab_Å": {"Ru1–Ru(s)": [2.71, 2.75, 2.85, 2.85, 2.9], "C2–Ru(s)": [2.16, 2.39], "H3–Ru(s)": [1.92], "C6–Ru(s)": [2.33], "H8–Ru(s)": [1.69], "C18–Ru(s)": [1.99, 2.12, 2.54], "O19–Ru(s)": [2.15], "C20–Ru(s)": [2.06, 2.33, 2.53], "O21–Ru(s)": [2.17], "C22–Ru(s)": [2.1, 2.3]}, "own_bonds_Å": {"C2–H3": 1.16, "Ru1–C5": 2.4, "C2–C5": 1.49, "C5–C6": 1.49, "Ru1–C10": 2.19, "C5–C10": 1.45, "Ru1–C11": 2.19, "C10–C11": 1.42, "C10–C14": 1.51, "Ru1–C18": 2.19, "C18–O19": 1.28, "Ru1–C20": 2.02, "C20–O21": 1.25, "Ru1–C22": 2.07, "C22–O23": 1.2}, "bader_charge_e": -1.82, "bader_charges_e": {"Ru1": 0.53, "C2": -0.22, "C5": -0.06, "C6": -0.14, "C10": -0.07, "C11": -0.11, "C14": 0.03, "C18": 0.34, "O19": -1.1, "C20": 0.41, "O21": -1.1, "C22": 0.59, "O23": -1.1}, "work_function_eV": {"the_layer_alone": 4.11, "with_it": 4.11}, "wavenumbers_cm-1": "976i 87 90 116 117 132 152 159 163 177 188 200 234 244 255 267 317 326 341 354 364 369 375 386 406 419 431 444 481 502 511 532 536 636 696 717 750 825 891 952 977 992 1016 1040 1091 1148 1174 1183 1264 1309 1333 1361 1381 1399 1411 1437 1454 1474 1674 1786 2281 2886 2923 2928 3004 3025 3036 3050 3119", "to_the_nearest_spectators_Å": ["H9–H(l) 2.14", "O19–H(l) 2.61"], "structure_Å": "Ru1 0.00 0.00 0.94; C2 -2.51 -1.68 1.44; H3 -3.11 -2.64 1.72; H4 -3.02 -0.88 2.00; C5 -1.11 -1.92 1.87; C6 -0.65 -3.31 1.60; H7 0.25 -3.58 2.16; H8 0.17 -3.94 0.49; H9 -1.46 -4.02 1.87; C10 -0.38 -1.08 2.80; C11 -0.82 0.27 2.95; H12 -1.87 0.55 2.86; H13 -0.24 0.91 3.63; C14 0.74 -1.59 3.67; H15 1.33 -0.74 4.05; H16 1.43 -2.27 3.16; H17 0.32 -2.11 4.54; C18 1.44 -1.56 0.37; O19 1.98 -2.53 1.00; C20 -1.59 1.15 0.45; O21 -2.50 1.73 1.07; C22 1.54 1.20 1.61; O23 2.05 1.51 2.65; Ru(s) -0.87 1.24 -1.48; Ru(s) 0.50 -1.19 -1.49; Ru(s) -2.21 -1.07 -0.60; Ru(s) 1.22 2.34 -0.13; Ru(s) 2.49 0.05 -0.15; Ru(s) -3.50 -3.26 -0.06; Ru(s) -0.91 -3.47 -0.71; Ru(s) 3.76 -2.41 -0.19; Ru(s) -3.53 1.41 -0.81; H(l) -1.52 -6.13 2.22; H(l) 3.65 -4.15 2.17"}}, "notes": ["The two faces' tops are bound in unlike ways, so their difference includes a change of path."], "doubts": ["Some of these results are doubtful; see the notes after them."], "notes_on_the_results": {"doubts": ["In rev-vdW-DF2 1 of 5 starts of Ru(dmbd)(CO)3* didn't stay as they were. The lowest of those became Ru(dmbd)(CO)* + 2 CO*, 0.30 eV below the given state, which may be short-lived.", "On PET-MAD 18 of 112 starts of Ru(dmbd)(CO)3* on the clean face broke up, so it may split as it lands. Its state is only the lowest that stayed whole."]}, "run_times": ["a search for a fragment's layers with the learned potential PET-MAD (180 atoms): 2,942 s on 16 vCPUs (AMD EPYC).", "anneals by molecular dynamics, and relaxations with a learned potential, and not DFT (132 atoms): 115 s on one shared H100.", "relaxations with a learned potential, and not DFT (132 atoms): 2 s on one shared H100.", "rev-vdW-DF2 relaxation of a slab in our DFT code, 4 runs (132 atoms): 190 to 670 s each on 16 vCPUs (AMD EPYC, Intel Xeon).", "rev-vdW-DF2 single point on a slab in our DFT code, with a search for lower electronic states, 3 runs (132 to 155 atoms): 56 to 2,101 s each on 16 vCPUs (AMD EPYC, Intel Xeon).", "a search for a fragment's poses with the learned potential PET-MAD (123 atoms): 3,363 s on 16 vCPUs (Intel Xeon).", "a search for a step's saddles with the learned potential PET-MAD, 3 runs (123 to 155 atoms): 862 to 3,730 s each on 16 vCPUs (AMD EPYC, Intel Xeon).", "a search for a fragment's poses among spectators with the learned potential PET-MAD (155 atoms): 3,498 s on 16 vCPUs (Intel Xeon).", "rev-vdW-DF2 search for a saddle and its ends in our DFT code, with the learned potential PET-MAD choosing the steps (155 atoms): 3,495 s on 16 vCPUs (AMD EPYC).", "r²SCAN+rVV10 single point on a slab in our DFT code, with a search for lower electronic states, 2 runs (132 to 155 atoms): 345 to 523 s each on 16 vCPUs (AMD EPYC, Intel Xeon).", "optB88-vdW single point on a slab in our DFT code, with a search for lower electronic states, 2 runs (132 to 155 atoms): 97 to 229 s each on 16 vCPUs (AMD EPYC, Intel Xeon).", "RPBE single point on a slab in our DFT code, with a search for lower electronic states, 2 runs (132 to 155 atoms): 42 to 128 s each on 16 vCPUs (AMD EPYC, Intel Xeon).", "rev-vdW-DF2 force constants of an adsorbate by finite differences in our DFT code, 4 runs (155 atoms): 1,419 to 2,969 s each on 16 vCPUs (AMD EPYC, Intel Xeon)."]}